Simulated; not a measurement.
{"formula": "KTlPtF6", "space_group": "P-31c", "property": "Bader charges", "method": {"name": "r²SCAN, with Bader's analysis of the density", "program": "our DFT code", "known_error": "In our tests on over 100 crystals, our DFT code's and VASP's mean charges of an element differed by 0.01 e in the median, and by about 0.3 e at most, in perchlorates, where our DFT code's match a calculation with all the electrons."}, "notes": ["A Bader charge is not an oxidation state: in a salt it's usually smaller, and in an alloy it also counts how the atoms share the space.", "Our own script averages the atoms' charges, and gives any maximum of the density on a bond between two like atoms of a non-metal or metalloid to those atoms.", "The values leave out spin–orbit coupling.", "The remaining notes are on the crystal's structure and ground state.", "In our tests on compounds of Rh, Ir, Pd, Pt or Au with oxygen or a halogen, the gap in r²SCAN was typically 30 to 50% narrower than HSE06's, which may itself be too wide."], "values": {"mean_charges_e": {"K": 0.92, "Tl": 0.93, "Pt": 2.01, "F": -0.64}, "mean_basin_volumes_Å3": {"K": 21.5, "Tl": 32.4, "Pt": 12.5, "F": 16.4}}, "structure": {"cell": {"a": 6.461, "c": 9.133}, "sites": [["K", "2c", "1/3", "2/3", 0.25], ["Tl", "2b", 0, 0, 0], ["Pt", "2d", "2/3", "1/3", 0.25], ["F", "12i", 0.0821, 0.4157, 0.6318]], "relaxed_in": "r²SCAN", "starting_structure": "a calculated one from the Alexandria database"}, "ground_state": {"method": "r²SCAN", "program": "our DFT code", "energy_above_hull_meV_per_atom": 43, "magnetic_order": "none"}, "run_times": {"this_property": ["Our DFT code, r²SCAN single point with Bader charges (18 atoms, 144 k-points): 46 s on 4 vCPUs (Intel Xeon)."]}}